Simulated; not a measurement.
{"formula": "MgGa2VO6", "space_group": "P1", "property": "a calculation that gave no result", "of": {"calculation": "magnetocrystalline anisotropy", "settings": {"functional": "r2SCAN", "self-consistent": false}}, "method": {"name": "magnetocrystalline anisotropy, for the crystal as relaxed in r²SCAN+U (U = 1 eV on V)", "program": "dft"}, "notes": ["The remaining notes are on the crystal's structure and ground state.", "r²SCAN+U can choose the wrong magnetic order, or give one to a crystal that really has none.", "A U can give moments to a compound with one d electron that really has none, as it does the metal SrVO₃, and VO₂, whose ions really pair."], "caution": "The crystal's structure or ground state is in some doubt; see the notes after the results.", "structure": {"cell": {"a": 4.941, "b": 5.034, "c": 5.33, "alpha": 62.17, "beta": 89.59, "gamma": 60.98}, "sites": [["Mg", "1a", 0, 0, 0], ["Ga", "1a", 0.2962, 0.4176, 0.8699], ["Ga", "1a", 0.7804, 0.4417, 0.359], ["V", "1a", 0.496, 0.0052, 0.4866], ["O", "1a", 0.1, 0.4988, 0.1861], ["O", "1a", 0.2354, 0.8952, 0.6829], ["O", "1a", 0.4109, 0.912, 0.1849], ["O", "1a", 0.5957, 0.2131, 0.6777], ["O", "1a", 0.6891, 0.2236, 0.1905], ["O", "1a", 0.8955, 0.5395, 0.6672]], "relaxed_in": "r²SCAN+U (U = 1 eV on V)", "starting_structure": "a calculated one from the Alexandria database"}, "ground_state": {"method": "r²SCAN+U", "program": "dft", "energy_above_hull_meV_per_atom": 63, "magnetic_order": "ferromagnetic", "kind_of_order_is_decided_in_this_method": false}, "notes_on_the_results": {"notes": ["The anisotropy is not settled, since second variation couldn't be solved, and self-consistent runs alone aren't made for an order of so low a symmetry. The finest k-mesh has 180 points, with a smearing of 0.05 eV.", "The remaining notes are on the crystal's structure and ground state.", "The magnetic order is undecided, since the lowest states are too close to rank with confidence.", "The gap depends on the order: in r²SCAN+U and on the same k-points, another state, with opposed spins and no net moment, has a gap that is 0.12 eV wider."]}, "run_times": {"this_calculation": ["r²SCAN single point with force-theorem magnetic anisotropy, stopped by an error (10 atoms, 5×5×5 k-mesh, spin-polarised): 28 s on 16 vCPUs (AMD EPYC).", "r²SCAN single point (10 atoms, 5×5×5 k-mesh, spin-polarised): 38 s on 4 vCPUs (AMD EPYC).", "r²SCAN single point (10 atoms, 180 k-points, spin-polarised): 25 s on 16 vCPUs (AMD EPYC).", "pymatgen, Ewald sums of magnetic dipoles: 1 s on 4 vCPUs (Intel Xeon).", "Together these used 17 vCPU-minutes."]}}